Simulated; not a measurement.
{"formula": "Sc2FeIn8", "space_group": "P4/mmm", "property": "relaxed structure and formation energy", "method": {"name": "r²SCAN", "program": "dft", "known_error": "On magnetic metals in our tests, it missed measured formation enthalpies by 0.08 eV per atom and volumes by 2% on average. Its competing phases and elements may have used any of our builds. Put on one zero, their energies agreed within 0.13 meV per atom in nine of ten, but about one magnetic run in fifty ended in another state."}, "notes": ["A learned potential took the relaxation's first steps, and DFT finished it. No distortion of lower symmetry was looked for, except any that an order of spins or orbitals brings, so the crystal may be unstable against one.", "The hull is built from a list of measured and predicted phases of these elements, in the same method. Most of those were relaxed by a learned potential and then loosely by DFT, which in a few left the potential's cell as it was.", "In our tests the cohesive energies of 22 transition metals missed by 0.4 eV per atom on average, and a compound carries its elements' errors in proportion.", "The states at the Fermi level are averaged over about 0.1 eV.", "A label such as In1 counts that element's sites, in the structure's order.", "The formation energy is relative to hcp Sc (ferromagnetic in r²SCAN, unlike the real metal; the moments lower that metal by about 40 meV per Sc atom), ferromagnetic bcc Fe and tetragonal In.", "Our list of phases has no other structure of this formula, so none was compared.", "r²SCAN puts the magnetic metals Cr, Fe and Co too low in energy beside many of their compounds, so one that has been made can seem unstable, most of all where that element is among its competing phases. In our tests, the formation energies of CoSb, Co₂P, Zr₂Co, HfCo₂, FeGe, FeSi and Cr₃Si lay about 0.1 to 0.2 eV per atom above measured ones, but those of Pt's alloys with Cr or Fe (CrPt₃, FePt, FePt₃ and Fe₃Pt) lay about as far below.", "r²SCAN can give a metal moments that are too large, or that the real one lacks, and can choose the wrong order."], "values": {"formation_energy_eV_per_atom": -0.262, "energy_above_hull_meV_per_atom": 33, "cohesive_energy_eV_per_atom": 3.16, "band_gap_eV": 0.0, "states_at_fermi_level_per_eV_per_atom": 0.41, "unenhanced_sommerfeld_coefficient_mJ_per_K2_per_mol_of_atoms": 0.96, "density_g_per_cm3": 7.29, "volume_Å3_per_atom": 22.03, "magnetic_order": "antiferromagnetic", "kind_of_order_is_decided_in_this_method": true, "net_moment_μB_per_formula_unit": 0.0, "dimensions_of_bonding": 3, "is_polar": false, "nearest_neighbours_Å": {"Fe–In": 2.71, "In–In": 2.99, "Sc–In": 3.17}, "neighbours": {"Sc": "12 In (8 at 3.17 and 4 at 3.19 Å) [cuboctahedron]", "Fe": "8 In at 2.71 Å [cube]", "In1": "4 Sc at 3.17 Å and 8 In at 3.19 Å [cuboctahedron]", "In2": "8 In (4 at 3.15 and 4 at 3.19 Å) and 4 Sc at 3.19 Å [cuboctahedron]", "In3": "2 Fe at 2.71 Å (113° apart), 7 In (1 at 2.99, 2 at 3.15 and 4 at 3.19 Å) and 2 Sc at 3.17 Å"}, "shortest_distances_of_other_pairs_Å": {"Sc–Fe": 3.72}, "lowest_mixture_of_other_formulas": [{"formula": "ScIn4", "space_group": "Im-3m", "share_of_atoms": 0.909, "formation_energy_eV_per_atom": -0.324, "structure_is_from": "our own calculations"}, {"formula": "Fe", "share_of_atoms": 0.091}], "energy_above_that_mixture_meV_per_atom": 33}, "structure": {"cell": {"a": 4.511, "c": 11.911}, "sites": [["Sc", "2g", 0, 0, 0.3125], ["Fe", "1a", 0, 0, 0], ["In", "2e", 0, 0.5, 0.5], ["In", "2h", 0.5, 0.5, 0.3108], ["In", "4i", 0, 0.5, 0.1257]], "relaxed_in": "r²SCAN", "before_relaxation": {"source": "a guess, made by putting other elements into a known structure and scaling its cell", "space_group": "P4/mmm", "cell": {"a": 4.472, "c": 11.934}, "sites": [["Sc", "2g", 0, 0, 0.3071], ["Fe", "1a", 0, 0, 0], ["In", "2e", 0, 0.5, 0.5], ["In", "2h", 0.5, 0.5, 0.3083], ["In", "4i", 0, 0.5, 0.1199]]}}, "run_times": {"relaxation_and_ground_state": ["The learned potential PET-OMat, first guess at the structure, which DFT may not use (11 atoms): 9 s on 4 vCPUs (AMD EPYC).", "r²SCAN single point, 9 runs (11 atoms): from 11 s (196 k-points, spin-polarised, light settings) to 32 s (256 k-points, spin-polarised, light settings) on 4 vCPUs (AMD EPYC), summing to 2.8 min.", "r²SCAN single point, 10 runs (spin-polarised): from 13 s (22 atoms, 98 k-points, light settings) to 28 s (22 atoms, 128 k-points, light settings) on 16 vCPUs (AMD EPYC), summing to 3.1 min.", "r²SCAN relaxation, 2 runs (spin-polarised): 13 s (11 atoms, 144 k-points, 5 steps) and 26 s (22 atoms, 72 k-points, 4 steps) on 16 vCPUs (AMD EPYC).", "r²SCAN single point with band energies (22 atoms, 243 k-points, bands at 60 k-points, spin-polarised): 46 s on 16 vCPUs (AMD EPYC).", "Together these used 85 vCPU-minutes."]}}